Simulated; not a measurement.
{"formula": "Rb3Cd2MnBr9", "space_group": "P-3m1", "property": "magnetic ground state among collinear orders", "method": {"name": "r²SCAN+U+rVV10 (U = 1.7 eV on Mn)", "program": "dft", "known_error": "On oxides and halides with a U in our tests, it told rightly whether a magnet has a net moment or is an antiferromagnet in 158 of 184, missed measured ordered moments by 0.3 μB on average, and gave an order to 10 of 11 that really have none. Its competing phases and elements may have used any of our builds. Put on one zero, their energies agreed within 0.13 meV per atom in nine of ten, but about one magnetic run in fifty ended in another state."}, "notes": ["The moments are spins alone, and a site's is that within a sphere whose radius is about 0.4 of its atom's shortest bond.", "In our tests on five chlorides and bromides, the gap in r²SCAN with a U was up to 1.5 eV too narrow.", "The nearest spins form triangles, whose three spins can't all be opposed. So a non-collinear order, which this search leaves out, may be lower."], "caution": "Some of these results are doubtful; see the notes after them.", "structure": {"cell": {"a": 7.658, "c": 9.379}, "sites": [["Rb", "1a", 0, 0, 0], ["Rb", "2d", "1/3", "2/3", 0.3323], ["Cd", "2d", "1/3", "2/3", 0.829], ["Mn", "1b", 0, 0, 0.5], ["Br", "3e", 0.5, 0, 0], ["Br", "6i", 0.164, 0.836, 0.6631]], "relaxed_in": "r²SCAN+U+rVV10 (U = 1.7 eV on Mn)", "starting_structure": "a calculated one from the Alexandria database"}, "values": {"magnetic_order": "antiferromagnetic", "kind_of_order_is_decided_in_this_method": true, "net_moment_μB_per_formula_unit": 0.0, "site_moments_μB": {"Mn": [4.52, -4.52]}, "list_of_orders": [{"order": "the ground state's order (spins opposed in 2/3 of the Mn–Mn pairs at 7.66 Å and all at 9.38 Å)", "energy_meV_per_magnetic_atom": -6.4}, {"order": "spins opposed in 2/3 of the Mn–Mn pairs at 7.66 Å and none at 9.38 Å", "energy_meV_per_magnetic_atom": -6.2}, {"order": "spins opposed in none of the Mn–Mn pairs at 7.66 Å and all at 9.38 Å", "energy_meV_per_magnetic_atom": -0.9}, {"order": "parallel spins", "energy_meV_per_magnetic_atom": 0}]}, "ground_state": {"method": "r²SCAN+U+rVV10", "program": "dft", "energy_above_hull_meV_per_atom": 42}, "notes_on_the_results": {"notes": ["By their coarse meshes of k-points, the list's energies can be several meV off.", "Spins are opposed in 2/3 of the Mn–Mn pairs at 7.66 Å and in all at 9.38 Å. The spins form alternating (011) layers, 5.4 Å apart. With its spins parallel, the net moment is 5.00 μB per formula unit, which counts the spin outside the spheres too.", "This is the lowest state found from four collinear starts. The list's distances and energies, per Mn, are from rougher runs with fewer k-points, on the structure relaxed from parallel spins. With the full k-points, and relaxed only where that promised a gain, this state lies 6.4 meV per Mn below parallel spins. Relaxing this order promised next to no gain, so its structure is the one to which the parallel start relaxed."]}}